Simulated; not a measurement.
{"material": "amorphous Si₇₃H₁₈O₉ at 2.255 g/cm³", "family": "covalent amorphous films", "design": {"base": "Si", "second": "H", "second_percent": 18, "third": "O", "third_percent": 9, "fourth": null, "fourth_percent": 0, "packing": 99}, "nominal_atomic_percent": {"H": 18.0, "O": 9.0, "Si": 73.0}, "method": "One cell of this glass, which learned potentials quenched from the melt and DFT then relaxed. One cell's values scatter about the glass's. Springs hindered gas molecules from forming while it was hot, and O from bonding to C or H. The density is an input. So fast a quench leaves far more dangling bonds than a real film has, and the composition may really crystallise or unmix. VASP then calculated the cells in r²SCAN+rVV10 at one k-point, without spin. A cell counts as relaxed if no force is over 0.15 eV/Å. A learned potential proposes how the ions follow a strain or a field, and directions in which it slides are pinned. That can leave one cell's modulus a fifth too high. The moduli are Voigt's averages, an upper bound. Neighbours are counted within 0.4 Å of the sum of their covalent radii but not across four-membered rings, and their means are over the atoms other than hydrogen. The mean bond length averages each kind of bond's median, and leaves out bonds to hydrogen. The formation energy is from the elements' crystals and molecules, whose runs had their own cutoff and k-meshes, with no correction. The electrons' responses are plain r²SCAN's. The spectrum is of independent electrons on a finer mesh, with the empty bands raised by HSE06's shift. The index is at 633 nm, from ε∞ in a finite field, with that spectrum's dispersion. A defect's absorption can pull a cell's index below √ε∞.", "check_against_measurements": {"summary": "Against measurements on deposited films, at their measured densities, this method's mean error, and its root-mean-square error in a change, were: Young's modulus 15% high and 31% (9 cases, and 4 with no value); index 31% high and 76% (10 cases, and 7 with no value); dielectric constant κ 4% low and 23% (13 cases, and 1 with no value). Over amorphous materials of all sorts, they were 1% high and 2% for 50 bond lengths, and 1% high and 13% for 53 coordination numbers. The index did no better than predicting no change. No formation energy or thermal conductivity was compared.", "properties": {"Young's modulus": {"bar": "missed, with an error in a change of 31%, against a bar of 22% and 143% for predicting no change", "least_change_taken_as_resolved": "37%"}, "dielectric constant κ": {"bar": "missed, with an error in a change of 23%, against a bar of 15% and 40% for predicting no change", "least_change_taken_as_resolved": "27%"}, "mean bond length": {"bar": "missed, with an error in a change of 2.7% among films, against a bar of 2% and 22% for predicting no change", "least_change_taken_as_resolved": "4%"}, "mean coordination number": {"bar": "missed, with an error in a change of 13% (15% among films), against a bar of 10% and 69% for predicting no change", "least_change_taken_as_resolved": "17%"}}, "failed": {"refractive index": "an error in a change of 76%, against a bar of 3.5% and 18% for predicting no change"}}, "atoms_in_the_cell": {"H": 20, "O": 10, "Si": 81}, "density_g_per_cm3": 2.255, "youngs_modulus_gpa": 87.847, "mean_coordination": 3.758, "mean_bond_length_angstrom": 2.25, "formation_energy_ev_per_atom": -0.157, "pressure_gpa": 2.768, "bulk_modulus_gpa": 62.943, "shear_modulus_gpa": 34.657, "failures": [], "structure_from_the_learned_potential": {"cubic_cell_side_angstrom": 12.182, "positions_angstrom": {"H": [[8.4, 10.969, 6.291], [11.707, 3.868, 6.632], [9.064, 7.916, 3.466], [11.394, 2.835, 2.971], [0.837, 5.864, 6.289], [9.21, 0.912, 7.112], [3.455, 10.294, 9.559], [11.109, 1.863, 7.754], [4.763, 5.468, 0.189], [10.056, 10.375, 2.997], [8.384, 3.025, 5.846], [7.657, 11.561, 4.499], [10.743, 4.748, 4.259], [7.586, 5.718, 10.984], [11.35, 11.249, 7.292], [7.983, 10.042, 2.544], [1.715, 5.199, 10.037], [5.44, 10.438, 9.726], [11.288, 8.614, 2.199], [7.015, 6.094, 0.481]], "O": [[9.436, 6.494, 5.586], [9.464, 1.738, 4.173], [10.332, 8.098, 7.415], [10.49, 11.692, 5.018], [6.94, 7.25, 5.922], [9.778, 9.158, 5.176], [11.833, 7.532, 5.216], [12.046, 1.581, 5.062], [0.006, 9.857, 4.22], [11.332, 0.503, 2.728]], "Si": [[2.141, 5.243, 6.616], [2.184, 4.012, 0.926], [1.079, 8.941, 8.304], [2.364, 0.394, 3.143], [4.141, 6.856, 3.661], [7.002, 2.679, 10.247], [8.477, 10.927, 9.266], [10.23, 6.876, 0.076], [8.058, 0.651, 10.502], [10.473, 4.769, 1.074], [7.696, 3.971, 6.761], [7.123, 9.244, 12.009], [0.491, 0.361, 1.739], [4.219, 11.836, 7.908], [10.618, 10.242, 4.326], [11.17, 3.206, 11.664], [10.363, 7.789, 5.843], [2.345, 8.659, 6.375], [10.718, 9.064, 0.876], [2.07, 0.39, 7.171], [4.511, 3.536, 0.976], [1.945, 9.362, 12.072], [3.696, 6.784, 5.939], [3.876, 0.446, 10.268], [1.811, 2.305, 8.484], [2.468, 3.51, 4.997], [10.325, 6.447, 10.001], [7.891, 5.949, 5.543], [6.212, 7.491, 9.036], [0.884, 8.489, 4.54], [4.878, 10.24, 4.448], [0.945, 2.159, 0.271], [6.79, 3.109, 0.358], [8.692, 10.217, 1.238], [5.778, 8.454, 3.253], [6.044, 0.743, 6.931], [11.517, 4.3, 3.077], [4.636, 12.044, 0.225], [1.622, 1.104, 10.499], [4.679, 2.622, 10.582], [7.371, 5.3, 3.341], [8.403, 3.966, 8.92], [3.895, 3.453, 8.595], [5.261, 8.602, 0.995], [10.28, 9.917, 10.302], [10.142, 1.097, 11.423], [4.777, 3.228, 4.672], [4.146, 6.827, 12.159], [0.878, 5.379, 11.71], [0.392, 11.175, 8.131], [6.797, 0.71, 0.281], [1.923, 7.021, 2.97], [1.913, 7.172, 0.631], [8.928, 0.339, 1.151], [8.198, 12.029, 7.291], [4.398, 9.738, 6.691], [7.994, 6.111, 9.621], [5.12, 4.845, 3.049], [0.119, 10.7, 0.253], [6.269, 12.026, 4.755], [5.545, 3.062, 6.868], [2.69, 9.067, 9.922], [11.873, 3.133, 7.909], [10.845, 0.89, 4.24], [11.115, 8.263, 8.842], [3.649, 10.188, 1.181], [2.81, 5.447, 8.862], [11.819, 11.823, 10.4], [6.679, 9.621, 9.799], [5.991, 1.615, 3.377], [7.825, 7.485, 2.814], [4.157, 1.397, 1.92], [1.526, 1.398, 5.097], [2.847, 10.311, 3.353], [10.669, 4.168, 9.598], [8.399, 1.848, 2.885], [7.977, 7.233, 0.532], [1.586, 4.691, 3.13], [4.054, 7.171, 9.863], [8.437, 3.906, 1.842], [5.634, 7.669, 6.86]]}}, "structure_relaxed_by_dft": {"cubic_cell_side_angstrom": 12.182, "positions_angstrom": {"H": [[8.36, 10.891, 6.459], [11.658, 3.828, 6.614], [9.132, 7.912, 3.438], [11.375, 2.84, 2.904], [0.804, 5.817, 6.271], [9.207, 0.897, 7.111], [3.428, 10.265, 9.467], [11.093, 1.798, 7.778], [4.789, 5.532, 0.221], [10.047, 10.44, 2.962], [8.379, 2.963, 5.874], [7.768, 11.592, 4.532], [10.693, 4.701, 4.27], [7.565, 5.661, 11.036], [11.305, 11.258, 7.328], [7.988, 10.107, 2.51], [1.771, 5.201, 10.005], [5.45, 10.384, 9.735], [11.242, 8.63, 2.205], [7.045, 6.069, 0.51]], "O": [[9.442, 6.492, 5.623], [9.414, 1.664, 4.04], [10.292, 8.175, 7.39], [10.501, 11.702, 5.013], [6.925, 7.174, 5.925], [9.755, 9.165, 5.125], [11.816, 7.551, 5.22], [12.008, 1.616, 5.026], [12.171, 9.861, 4.188], [11.347, 0.499, 2.695]], "Si": [[2.121, 5.218, 6.605], [2.172, 4.046, 0.932], [1.063, 8.915, 8.309], [2.378, 0.393, 3.17], [4.134, 6.89, 3.709], [6.883, 2.591, 10.371], [8.478, 10.937, 9.374], [10.266, 6.902, 0.04], [8.133, 0.604, 10.706], [10.487, 4.82, 1.085], [7.716, 3.917, 6.813], [7.111, 9.183, 12.005], [0.534, 0.365, 1.748], [4.224, 11.782, 7.839], [10.601, 10.259, 4.287], [11.264, 3.277, 11.689], [10.34, 7.816, 5.827], [2.321, 8.697, 6.349], [10.72, 9.098, 0.858], [2.054, 0.364, 7.152], [4.476, 3.64, 1.091], [2.007, 9.429, 12.075], [3.649, 6.808, 5.976], [3.902, 0.356, 10.146], [1.804, 2.297, 8.441], [2.476, 3.499, 4.98], [10.277, 6.405, 9.955], [7.919, 5.897, 5.594], [6.238, 7.444, 9.025], [0.864, 8.502, 4.54], [4.952, 10.234, 4.448], [1.011, 2.146, 0.264], [6.724, 3.369, 0.375], [8.652, 10.217, 1.171], [5.82, 8.431, 3.267], [6.046, 0.739, 6.92], [11.507, 4.297, 3.095], [4.602, 12.094, 0.158], [1.698, 1.114, 10.465], [4.548, 2.551, 10.545], [7.388, 5.296, 3.398], [8.374, 3.811, 9.004], [3.91, 3.42, 8.538], [5.264, 8.612, 1.024], [10.305, 9.873, 10.341], [10.255, 1.182, 11.359], [4.796, 3.201, 4.636], [4.144, 6.861, 12.172], [0.881, 5.472, 11.664], [0.367, 11.16, 8.143], [6.663, 0.979, 0.429], [1.937, 7.063, 2.985], [1.913, 7.242, 0.645], [8.944, 0.339, 0.974], [8.185, 12.037, 7.381], [4.417, 9.697, 6.672], [7.952, 5.997, 9.646], [5.12, 4.884, 3.103], [0.155, 10.712, 0.288], [6.359, 12.015, 4.755], [5.551, 3.048, 6.826], [2.693, 9.05, 9.909], [11.844, 3.085, 7.887], [10.831, 0.881, 4.197], [11.071, 8.253, 8.822], [3.711, 10.242, 1.193], [2.868, 5.443, 8.827], [11.873, 11.838, 10.44], [6.688, 9.569, 9.804], [5.981, 1.554, 3.328], [7.871, 7.471, 2.832], [4.086, 1.444, 1.89], [1.488, 1.413, 5.091], [2.901, 10.324, 3.367], [10.657, 4.125, 9.599], [8.349, 1.878, 2.783], [8.011, 7.207, 0.554], [1.578, 4.719, 3.136], [4.077, 7.166, 9.87], [8.447, 3.971, 1.83], [5.628, 7.626, 6.86]]}}, "run_times": ["melt and quenches on learned NEPs in LAMMPS, and an anneal on PET-MAD-S 1.6, 6 runs (111 to 112 atoms): 6,945 to 14,576 s each on 4 vCPUs (AMD EPYC).", "r²SCAN+rVV10 relaxation in VASP, 6 runs (111 to 112 atoms): 700 to 1,402 s each on 16 vCPUs (AMD EPYC, Intel Xeon).", "r²SCAN response to a field in VASP, 2 runs (111 to 112 atoms): 2,200 to 2,841 s each on 16 vCPUs (AMD EPYC).", "r²SCAN+rVV10 force constants in VASP, 2 runs (111 to 112 atoms): 754 to 1,634 s each on 16 vCPUs (AMD EPYC).", "r²SCAN+rVV10 elastic constants in VASP, 6 runs (111 to 112 atoms): 1,068 to 1,833 s each on 16 vCPUs (AMD EPYC, Intel Xeon).", "HSE06 levels in VASP, 4 runs (111 to 112 atoms): 145 to 1,057 s each on 16 vCPUs (AMD EPYC, Intel Xeon).", "r²SCAN optical spectrum in VASP, 4 runs (111 to 112 atoms): 513 to 1,178 s each on 16 vCPUs (AMD EPYC, Intel Xeon).", "r²SCAN response to a field in VASP, with no result, 2 runs: 94 to 95 s each on 16 vCPUs (AMD EPYC)."]}